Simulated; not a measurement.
{"formula": "NiGa5", "space_group": "I4/mcm", "property": "surface energy and work function", "of": {"face": "(0 0 1)", "terminations": ["Ga, with 2 Ga at 1.37 Å beneath it as cut", "2 Ga, with Ni at 1.03 Å beneath it as cut"]}, "method": {"name": "r²SCAN on a slab", "program": "dft", "known_error": "In our r²SCAN tests, work functions were 0.2 eV too low on average and up to 0.7 (37 faces of 16 crystals), and five elements' mean surface energies within 21% of measurement; compounds' are untested."}, "notes": ["The slab has no spin, so any moment that Ni would take up at the face is left out.", "The surface stress is rough: in our test on one face of a metal, it went from 0.8 to 1.9 N/m with the mesh and the thickness.", "The cut breaks 30.5 Ga–Ga (2.75 to 2.76 Å) and 5.1 Ni–Ga (2.40 Å) bonds per nm², for the two new faces together.", "The slab's two sides differ, so its energy and stress are their means, and any pair of numbers is in the order of the terminations.", "The slab is bare and stoichiometric. A learned potential (PET-OMat) chose its cut and starting positions, from which r²SCAN relaxed it, with its middle held. A reconstruction may have been missed, and no other thickness was tried."], "structure": {"cell": {"a": 6.276, "c": 9.604}, "sites": [["Ni", "4a", 0, 0, 0.25], ["Ga", "4c", 0, 0, 0], ["Ga", "16l", 0.1505, 0.6505, 0.1431]], "relaxed_in": "r²SCAN", "starting_structure": "a calculated one from the Materials Project", "slab": {"atoms": 36, "thickness_A": 14.4, "surface_cell": {"a": 6.28, "b": 6.28, "gamma": 90.0}}}, "values": {"mean_surface_energy_J_per_m2": 0.9, "work_function_eV": [4.87, 4.32], "mean_tensile_surface_stress_averaged_over_directions_N_per_m": 1.5, "outer_atoms_move_out_from_slab_middle_A": [{"Ga": 0.05}, {"Ga": -0.12}]}, "ground_state": {"method": "r²SCAN", "program": "dft", "energy_above_hull_meV_per_atom": 35, "magnetic_order": "none"}, "notes_on_the_results": {"notes": ["Another cut of this face gives 0.91 J/m²."]}, "run_times": {"this_property": ["The learned potential PET-OMat, first guess at the structure, which DFT may not use (12 atoms): 10 s on 4 vCPUs (Intel Xeon).", "The learned potential PET-OMat, screening and relaxations of candidate slabs, 3 runs (at most 112 atoms): from 97 s (1 face) to 7.9 min (12 faces) on 16 vCPUs (AMD EPYC), summing to 11 min.", "r²SCAN relaxation in a fixed cell (36 atoms, 36 k-points, cell with vacuum, 5 steps): 1.7 min on 4 vCPUs (AMD EPYC).", "r²SCAN relaxation in a fixed cell (48 atoms, 24 k-points, cell with vacuum, 7 steps): 94 s on 16 vCPUs (AMD EPYC).", "r²SCAN single point, 3 runs: from 65 s (12 atoms, 1,215 k-points) to 4.6 min (24 atoms, 585 k-points) on 4 vCPUs, summing to 7.8 min.", "r²SCAN single point (48 atoms, 45 k-points, cell with vacuum): 56 s on 16 vCPUs (AMD EPYC).", "r²SCAN relaxation in a fixed cell (48 atoms, 24 k-points, cell with vacuum, 15 steps): 3.1 min on 16 vCPUs (AMD EPYC).", "r²SCAN relaxation in a fixed cell, 2 runs (36 atoms, 36 k-points, cell with vacuum): 83 s (6 steps) and 2.3 min (5 steps) on 4 vCPUs.", "r²SCAN single point (48 atoms, 45 k-points, cell with vacuum): 94 s on 16 vCPUs (AMD EPYC).", "r²SCAN single point, 3 runs: from 1.9 min (12 atoms, 1,134 k-points) to 6.5 min (36 atoms, 81 k-points, cell with vacuum) on 4 vCPUs, summing to 10 min.", "Together these used 6.5 vCPU-hours.", "These runs were for 5 cuts of its faces together."]}}